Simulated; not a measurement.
{"formula": "Ba2CoPtN", "space_group": "P4/mmm", "property": "Bader charges", "method": {"name": "r²SCAN, with Bader's analysis of the density", "program": "our DFT code", "known_error": "In our tests on over 100 crystals, our DFT code's and VASP's mean charges of an element differed by 0.01 e in the median, and by about 0.3 e at most, in perchlorates, where our DFT code's match a calculation with all the electrons."}, "notes": ["A Bader charge is not an oxidation state: in a salt it's usually smaller, and in an alloy it also counts how the atoms share the space.", "Our own script averages the atoms' charges, and gives any maximum of the density on a bond between two like atoms of a non-metal or metalloid to those atoms.", "Electrons between the atoms, as in an electride, count as an atom's unless the density has a maximum there.", "The values leave out spin–orbit coupling.", "The remaining notes are on the crystal's structure and ground state.", "r²SCAN can give a metal moments that are too large, or that the real one lacks, and can choose the wrong order."], "caution": "The crystal's structure or ground state is in some doubt; see the notes after the results.", "structure": {"cell": {"a": 5.684, "c": 3.559}, "sites": [["Ba", "2e", 0, 0.5, 0.5], ["Co", "1a", 0, 0, 0], ["Pt", "1c", 0.5, 0.5, 0], ["N", "1b", 0, 0, 0.5]], "relaxed_in": "r²SCAN", "starting_structure": "a calculated one from the Alexandria database"}, "values": {"mean_charges_e": {"Ba": 1.28, "Co": 0.26, "Pt": -1.31, "N": -1.51}, "mean_basin_volumes_Å3": {"Ba": 24.7, "Co": 18.0, "Pt": 33.4, "N": 14.2}}, "ground_state": {"method": "r²SCAN", "program": "our DFT code", "energy_above_hull_meV_per_atom": 81, "magnetic_order": "antiferromagnetic"}, "notes_on_the_results": {"notes": ["The remaining notes are on the crystal's structure and ground state.", "The ground state's bands, in r²SCAN, touch or overlap only slightly, and that functional can close a real gap."]}, "run_times": {"this_property": ["Our DFT code, r²SCAN single point with Bader charges (10 atoms, 360 k-points, spin-polarised): 25 s on 16 vCPUs (Intel Xeon)."]}}